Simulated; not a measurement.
{"formula": "MgZn7O8", "space_group": "Cm", "property": "elastic stiffness", "method": {"name": "r²SCAN, from the stresses under strains of about 1% with the atoms relaxed, at 0 K", "program": "dft", "known_error": "In our tests of r²SCAN on semiconductors and insulators without moments, the bulk modulus was typically 6% from the measured one (167 crystals), and the shear modulus 4%, mostly too high (57)."}, "notes": ["The constants are the independent ones, in Voigt's notation, with x along a and y in the plane of a and b.", "The first three moduli are a polycrystal's, as Hill's means of Reuss's and Voigt's bounds, and they give the sound speeds and the Debye temperature. The hydrostatic bulk modulus is a single crystal's, in the limit of zero pressure. The minimum conductivity is Cahill's estimate of what vibrations alone would carry in the same solid fully disordered, at high temperature, and isn't the crystal's.", "An elastically stable crystal can still have unstable vibrations.", "The remaining notes are on the crystal's structure and ground state.", "The gap of an oxide of Zn, Cd, In or tetravalent Sn in r²SCAN is often half the real one."], "values": {"bulk_modulus_GPa": 147, "shear_modulus_GPa": 42.9, "young_modulus_GPa": 117, "poisson_ratio": 0.37, "elastically_stable": true, "elastic_constants_GPa": {"C11": 212, "C12": 110, "C13": 110, "C22": 208, "C23": 125, "C33": 208, "C44": 41.6, "C55": 39.8, "C66": 39.9, "C15": 0.0, "C25": -0.3, "C35": 0.2, "C46": -0.2}, "density_g_per_cm3": 5.36, "hydrostatic_bulk_modulus_GPa": 146, "bulk_modulus_bounds_GPa": [146, 147], "shear_modulus_bounds_GPa": [42.7, 43.2], "universal_anisotropy_index": 0.06, "bulk_over_shear_modulus": 3.41, "young_moduli_along_x_y_z_GPa": [139, 120, 121], "linear_compressibilities_along_x_y_z_per_TPa": [2.43, 2.2, 2.2], "longitudinal_sound_speed_km_per_s": 6.17, "transverse_sound_speed_km_per_s": 2.83, "mean_sound_speed_km_per_s": 3.19, "debye_temperature_K": 417, "minimum_lattice_thermal_conductivity_W_per_m_K": 1.3}, "structure": {"cell": {"a": 10.398, "b": 6.478, "c": 7.649, "beta": 132.82}, "sites": [["Mg", "2a", 0, 0, 0], ["Zn", "2a", 0.0854, 0, 0.6678], ["Zn", "2a", 0.5023, 0, 0.0019], ["Zn", "2a", 0.5832, 0, 0.6656], ["Zn", "4b", 0.2499, 0.2514, 0.4994], ["Zn", "4b", 0.3349, 0.2482, 0.167], ["O", "2a", 0.1894, 0, 0.9999], ["O", "2a", 0.2754, 0, 0.6672], ["O", "2a", 0.6926, 0, 0.0006], ["O", "2a", 0.775, 0, 0.6682], ["O", "4b", 0.0245, 0.2493, 0.166], ["O", "4b", 0.441, 0.2505, 0.5001]], "relaxed_in": "r²SCAN", "starting_structure": "an ordered model of a disordered alloy, made by putting other elements into a structure from the Materials Project or the Crystallography Open Database and relaxing it with the learned potential PET-OMat"}, "ground_state": {"method": "r²SCAN", "program": "dft", "energy_above_hull_meV_per_atom": 12, "magnetic_order": "none"}, "run_times": {"this_property": ["r²SCAN relaxation in a fixed cell for the elastic constants, 4 runs (16 atoms, 100 k-points, 4 steps): 23 to 64 s each on 4 vCPUs, summing to 3.2 min.", "r²SCAN relaxation in a fixed cell for the elastic constants, 3 runs (16 atoms, 100 k-points, 4 steps): 4 s each on one H100 GPU, summing to 11 s.", "r²SCAN relaxation in a fixed cell for the elastic constants (16 atoms, 100 k-points, 4 steps): 44 s on 16 vCPUs (Intel Xeon).", "Together these used 24 vCPU-minutes and 11 s of an H100."]}}